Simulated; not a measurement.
{"series": "Core levels after adsorption of the compounds MMe3 on bare β-Si₃N₄(0001)", "what_changes": "the central atom M", "about": "These values are gathered from the members' own records, and the series may have further members that aren't given here. A pair of members is compared in the methods that have both. The methods disagree on it if two put it in opposite orders, each by more than any stated margin, and it's otherwise too close to tell if one is within that margin. Signs are counted likewise. A percentage is null where the mean size is within the margin. Agreement between methods doesn't show that they're right.", "quantities": [{"quantity": "shift of the named atom's line from the free molecule's, in eV", "methods_and_checks": ["Plane-wave PAW DFT in VASP 6.6.1, as the difference of total energies with and without a core hole, corrected on a surface for the hole's periodic images. Each functional takes the same structure, which r²SCAN+rVV10 in our DFT code relaxed, mostly from a learned potential's proposal. Each element's binding energies are tied to one measured line, so the functionals' agreement on their size shows little, and it's their changes between members that test them. The runs have a frozen core, and on our test molecules r²SCAN's 2p shifts of Al, Si, P and S were on average 6 to 7% larger than all-electron PySCF's, by up to 0.6 eV, and some metals' were off by as large a share or more. A small shift whose initial- and final-state parts nearly cancel can be off by a larger one. A member with unlike atoms of an element gives the sort that its note names. Unless the quantity names an element, that atom can be of another element from one member to the next, as the one that binds comes first. Outside metals each face has its own zero, its vacuum level, so a change of binding energy between faces includes that of their potentials, and spectra wouldn't show it as it stands. Members can differ in their site and coverage, and their own records have the known errors."], "members": [{"member": "AlMe3", "note": "2p3/2 of Al in AlMe3, bonded to 3 C, and to N of the surface; counted from free AlMe3's Al bonded to 3 C; its sort is unchecked against measurements", "r²SCAN": 1.7, "HSE06": 1.77, "PBEsol": 1.47}, {"member": "InMe3", "note": "3d5/2 of In in InMe3, bonded to 2 C, and to N of the surface; counted from free InMe3's In bonded to 3 C; its own record has a doubt; its sort is unchecked against measurements", "r²SCAN": 0.41, "HSE06": 0.43, "PBEsol": 0.32}], "agreement": {"margin": 0.1, "all methods": {"on_each_member's_sign": {"agree": 2, "disagree": 0}, "on_each_pair's_order": {"agree": 1, "disagree": 0}}, "HSE06 against r²SCAN": {"on_each_member's_sign": {"agree": 2, "disagree": 0}, "on_each_pair's_order": {"agree": 1, "disagree": 0}, "mean_difference": 0.045, "mean_absolute_difference_as_percent_of_the_mean_size": 4.3, "mean_absolute_difference_in_changes_between_members_as_percent_of_their_mean_size": 3.9}, "PBEsol against r²SCAN": {"on_each_member's_sign": {"agree": 2, "disagree": 0}, "on_each_pair's_order": {"agree": 1, "disagree": 0}, "mean_difference": -0.16, "mean_absolute_difference_as_percent_of_the_mean_size": 15.2, "mean_absolute_difference_in_changes_between_members_as_percent_of_their_mean_size": 10.9}}}, {"quantity": "C 1s binding energy from the clean face's vacuum level, in eV", "methods_and_checks": ["Plane-wave PAW DFT in VASP 6.6.1, as the difference of total energies with and without a core hole, corrected on a surface for the hole's periodic images. Each functional takes the same structure, which r²SCAN+rVV10 in our DFT code relaxed, mostly from a learned potential's proposal. Each element's binding energies are tied to one measured line, so the functionals' agreement on their size shows little, and it's their changes between members that test them. The runs have a frozen core, and on our test molecules r²SCAN's 2p shifts of Al, Si, P and S were on average 6 to 7% larger than all-electron PySCF's, by up to 0.6 eV, and some metals' were off by as large a share or more. A small shift whose initial- and final-state parts nearly cancel can be off by a larger one. A member with unlike atoms of an element gives the sort that its note names. Unless the quantity names an element, that atom can be of another element from one member to the next, as the one that binds comes first. Outside metals each face has its own zero, its vacuum level, so a change of binding energy between faces includes that of their potentials, and spectra wouldn't show it as it stands. Members can differ in their site and coverage, and their own records have the known errors."], "members": [{"member": "AlMe3", "note": "1s of C in AlMe3, bonded to 3 H and Al, and to Si of the surface; its sort is unchecked against measurements", "r²SCAN": 290.3, "HSE06": 290.33, "PBEsol": 290.35}, {"member": "InMe3", "note": "1s of C in InMe3, bonded to 3 H, and to Si of the surface; its own record has a doubt; its sort is unchecked against measurements", "r²SCAN": 289.71, "HSE06": 289.71, "PBEsol": 289.75}], "agreement": {"margin": 0.1, "all methods": {"on_each_member's_sign": {"agree": 2, "disagree": 0}, "on_each_pair's_order": {"agree": 1, "disagree": 0}}, "HSE06 against r²SCAN": {"on_each_member's_sign": {"agree": 2, "disagree": 0}, "on_each_pair's_order": {"agree": 1, "disagree": 0}, "mean_difference": 0.015, "mean_absolute_difference_as_percent_of_the_mean_size": 0.0, "mean_absolute_difference_in_changes_between_members_as_percent_of_their_mean_size": 5.1}, "PBEsol against r²SCAN": {"on_each_member's_sign": {"agree": 2, "disagree": 0}, "on_each_pair's_order": {"agree": 1, "disagree": 0}, "mean_difference": 0.045, "mean_absolute_difference_as_percent_of_the_mean_size": 0.0, "mean_absolute_difference_in_changes_between_members_as_percent_of_their_mean_size": 1.7}}}, {"quantity": "shift from the substrate's own line, of a surface atom that the species has changed, in eV", "methods_and_checks": ["Plane-wave PAW DFT in VASP 6.6.1, as the difference of total energies with and without a core hole, corrected on a surface for the hole's periodic images. Each functional takes the same structure, which r²SCAN+rVV10 in our DFT code relaxed, mostly from a learned potential's proposal. Each element's binding energies are tied to one measured line, so the functionals' agreement on their size shows little, and it's their changes between members that test them. The runs have a frozen core, and on our test molecules r²SCAN's 2p shifts of Al, Si, P and S were on average 6 to 7% larger than all-electron PySCF's, by up to 0.6 eV, and some metals' were off by as large a share or more. A small shift whose initial- and final-state parts nearly cancel can be off by a larger one. A member with unlike atoms of an element gives the sort that its note names. Unless the quantity names an element, that atom can be of another element from one member to the next, as the one that binds comes first. Outside metals each face has its own zero, its vacuum level, so a change of binding energy between faces includes that of their potentials, and spectra wouldn't show it as it stands. Members can differ in their site and coverage, and their own records have the known errors."], "members": [{"member": "AlMe3", "note": "2p3/2 of surface Si bonded to 3 N, and to C of the species; its sort is unchecked against measurements", "r²SCAN": -0.09, "HSE06": -0.06, "PBEsol": -0.08}, {"member": "InMe3", "note": "2p3/2 of surface Si bonded to 3 N, and to C of the species; its own record has a doubt; its sort is unchecked against measurements", "r²SCAN": -0.75, "HSE06": -0.74, "PBEsol": -0.69}], "agreement": {"margin": 0.1, "all methods": {"on_each_member's_sign": {"agree": 1, "disagree": 0, "too_close_to_tell": 1}, "on_each_pair's_order": {"agree": 1, "disagree": 0}}, "HSE06 against r²SCAN": {"on_each_member's_sign": {"agree": 1, "disagree": 0, "too_close_to_tell": 1}, "on_each_pair's_order": {"agree": 1, "disagree": 0}, "mean_difference": 0.02, "mean_absolute_difference_as_percent_of_the_mean_size": 4.8, "mean_absolute_difference_in_changes_between_members_as_percent_of_their_mean_size": 3.0}, "PBEsol against r²SCAN": {"on_each_member's_sign": {"agree": 1, "disagree": 0, "too_close_to_tell": 1}, "on_each_pair's_order": {"agree": 1, "disagree": 0}, "mean_difference": 0.035, "mean_absolute_difference_as_percent_of_the_mean_size": 8.3, "mean_absolute_difference_in_changes_between_members_as_percent_of_their_mean_size": 7.6}}}]}